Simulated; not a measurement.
{"series": "Cl in place of the X (X is the site's own atom), at the dangling bond that H191 leaves in a stack of amorphous HfO₂ on monolayer MoS₂, and in stacks of the same bonding, by the sheet's metal", "what_changes": "the sheet's metal", "about": "These values are gathered from the members' own records, and the series may have further members that aren't given here. A pair of members is compared in the methods that have both. The methods disagree on it if two put it in opposite orders, each by more than any stated margin, and it's otherwise too close to tell if one is within that margin. Signs are counted likewise. A percentage is null where the mean size is within the margin. Agreement between methods doesn't show that they're right.", "quantities": [{"quantity": "the energy that passivation takes up, in eV, with atoms exchanged with their elements and the Fermi level at mid-gap in the material that each member names", "methods_and_checks": [{"for": ["Mo: a dangling bond on O, backed by three Hf, with monolayer MoS₂"], "about": "Plane-wave PAW DFT, with waves that fade out about a cutoff of 510 eV and end at 561, the one k-point (¼, ¼, ¼) and 0.01 eV of Gaussian smearing. The meta-GGA r²SCAN and the screened hybrid HSE06 each relaxed all the atoms, at a fixed lattice. In this stack r²SCAN has rVV10 and HSE06 has D3(BJ), and the others have no dispersion. In the model that corrects for periodic images, the sheet has its bulk crystal's permittivities over one layer's spacing, and a further 0.6 Å of vacuum, with smoothed edges, parts it from the insulator on each side. That width was fitted to the far atoms' potentials in 58 charged states of such stacks with glasses, and in five with h-BN. The learned potential PET-MAD proposed the forms. Each defect is in its lowest held charge, and a group such as OH is whole unless a note says otherwise. A layer's band edges are calculated apart, in the same functional on a k-mesh, and lined up by the potential at its inner atoms. They are the bulk material's, and lack a thin layer's confinement, though a monolayer's are those of the lone sheet. A crystal's have r²SCAN's shift from spin–orbit coupling, which nothing else has, and a glass's lie in the tails of its bands. Against 10 measured activation energies of H₂'s reaction with dangling bonds and of the H's loss, with zero-point terms, HSE06 was 0.35 eV off on average (16% of their size). That missed our marks, but beat predicting no change between like cases. The others' mean misses were: HISS 0.36 eV (17%), r²SCAN 0.39 eV (18%). At the Si and Ge of a channel, its barriers counted from H₂ in the gas were on average 0.33 eV too low (21%), and its energies to free an H atom 0.48 eV too high (18%). Some of the measured barriers count from H₂ dissolved in the oxide, which could move that first error by 0.1 eV (6%) either way. Those are all in Si, SiGe, SiC or SiO₂, and no other material's, passivant's or step's energy was checked. r²SCAN's anharmonic X–H stretches were on average 2.6% from 12 measured ones, some of them on free surfaces. That failed our check, as it did no better between like cases than predicting no change. Against 10 measured levels of dangling bonds at Si and SiC under SiO₂, HSE06 was 0.58 eV off on average (28% of the gap). That failed our check, as it did no better between like cases than predicting no change. On Si its +1/0 levels were on average 0.31 eV too low (28%), and its 0/−1 levels 0.13 eV too high (12%). On SiC those of a C adatom over a second-layer C, which may not be the measured centre, were 2.01 eV too high (62%). Against 46 measured levels of main-group defects in bulk crystals, placed in the middle of such stacks' channels, HSE06 gave a value for 43, and was 0.13 eV off on average (7% of the gap). That missed our marks, but beat predicting no change between like cases. Against 24 measured levels of transition metals placed likewise, HSE06 was 0.18 eV off on average (13% of the gap). That passed our check. Against 9 measured levels in insulators, which are less surely assigned, HSE06 gave a value for 7, and was 0.54 eV off on average (8% of the insulator's calculated gap), mostly too low. That missed our marks, but beat predicting no change between like cases. Against 36 measured valence offsets at insulators, HSE06 was 0.73 eV off on average (36% of their size), mostly too low. That missed our marks, but beat predicting no change between like cases. HSE06's isotropic hyperfine couplings were a median of 22% from 9 measured ones. That missed our marks, but beat predicting no change between like cases."}, {"for": ["W: a dangling bond on O, backed by three Hf, with monolayer WS₂"], "about": "Plane-wave PAW DFT, with waves that fade out about a cutoff of 510 eV and end at 561, the one k-point (¼, ¼, ¼) and 0.01 eV of Gaussian smearing. The meta-GGA r²SCAN and the screened hybrid HSE06 each relaxed all the atoms, at a fixed lattice. In this stack r²SCAN has rVV10 and HSE06 has D3(BJ), and the others have no dispersion. In the model that corrects for periodic images, the sheet has its bulk crystal's permittivities over one layer's spacing, and a further 0.6 Å of vacuum, with smoothed edges, parts it from the insulator on each side. That width was fitted to the far atoms' potentials in 58 charged states of such stacks with glasses, and in five with h-BN. The learned potential PET-MAD proposed the forms. Each defect is in its lowest held charge, and a group such as OH is whole unless a note says otherwise. A layer's band edges are calculated apart, in the same functional on a k-mesh, and lined up by the potential at its inner atoms. They are the bulk material's, and lack a thin layer's confinement, though a monolayer's are those of the lone sheet. A crystal's have r²SCAN's shift from spin–orbit coupling, which nothing else has, and a glass's lie in the tails of its bands. Against 10 measured activation energies of H₂'s reaction with dangling bonds and of the H's loss, with zero-point terms, HSE06 was 0.35 eV off on average (16% of their size). That missed our marks, but beat predicting no change between like cases. The others' mean misses were: HISS 0.36 eV (17%), r²SCAN 0.39 eV (18%). At the Si and Ge of a channel, its barriers counted from H₂ in the gas were on average 0.33 eV too low (21%), and its energies to free an H atom 0.48 eV too high (18%). Some of the measured barriers count from H₂ dissolved in the oxide, which could move that first error by 0.1 eV (6%) either way. Those are all in Si, SiGe, SiC or SiO₂, and no other material's, passivant's or step's energy was checked. r²SCAN's anharmonic X–H stretches were on average 2.6% from 12 measured ones, some of them on free surfaces. That failed our check, as it did no better between like cases than predicting no change. Against 10 measured levels of dangling bonds at Si and SiC under SiO₂, HSE06 was 0.58 eV off on average (28% of the gap). That failed our check, as it did no better between like cases than predicting no change. On Si its +1/0 levels were on average 0.31 eV too low (28%), and its 0/−1 levels 0.13 eV too high (12%). On SiC those of a C adatom over a second-layer C, which may not be the measured centre, were 2.01 eV too high (62%). Against 46 measured levels of main-group defects in bulk crystals, placed in the middle of such stacks' channels, HSE06 gave a value for 43, and was 0.13 eV off on average (7% of the gap). That missed our marks, but beat predicting no change between like cases. Against 24 measured levels of transition metals placed likewise, HSE06 was 0.18 eV off on average (13% of the gap). That passed our check. Against 9 measured levels in insulators, which are less surely assigned, HSE06 gave a value for 7, and was 0.54 eV off on average (8% of the insulator's calculated gap), mostly too low. That missed our marks, but beat predicting no change between like cases. Against 36 measured valence offsets at insulators, HSE06 was 0.73 eV off on average (36% of their size), mostly too low. That missed our marks, but beat predicting no change between like cases. HSE06's isotropic hyperfine couplings were a median of 22% from 9 measured ones. That missed our marks, but beat predicting no change between like cases."}], "members": [{"member": "Mo: a dangling bond on O, backed by three Hf, with monolayer MoS₂", "note": "At mid-gap HSE06 has the charge −1 when bare, and 0 with the passivant. ", "HSE06": -0.73, "HISS": -0.43, "r²SCAN": -0.31}, {"member": "W: a dangling bond on O, backed by three Hf, with monolayer WS₂", "note": "At mid-gap HSE06 has the charge −1 when bare, and 0 with the passivant.", "HSE06": -0.31, "HISS": 0.05, "r²SCAN": 0.04}], "agreement": {"margin": 0.05, "all methods": {"on_each_member's_sign": {"agree": 1, "disagree": 0, "too_close_to_tell": 1}, "on_each_pair's_order": {"agree": 1, "disagree": 0}}, "HISS against HSE06": {"on_each_member's_sign": {"agree": 1, "disagree": 0, "too_close_to_tell": 1}, "on_each_pair's_order": {"agree": 1, "disagree": 0}, "mean_difference": 0.33, "mean_absolute_difference_as_percent_of_the_mean_size": 63.5, "mean_absolute_difference_in_changes_between_members_as_percent_of_their_mean_size": 14.3}, "r²SCAN against HSE06": {"on_each_member's_sign": {"agree": 1, "disagree": 0, "too_close_to_tell": 1}, "on_each_pair's_order": {"agree": 1, "disagree": 0}, "mean_difference": 0.385, "mean_absolute_difference_as_percent_of_the_mean_size": 74.0, "mean_absolute_difference_in_changes_between_members_as_percent_of_their_mean_size": 16.7}}}]}